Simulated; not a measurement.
{"fragment": "SiH2Cl", "formula": "SiH2Cl", "covered_by": "Cl*, 10 in the cell, or 8.1 a nm²", "face": "tetragonal MoSi₂(112)", "about": "Part of a network of reactions for the thermal atomic layer deposition of MoSi2 on itself. The slab was cut from the crystal at rev-vdW-DF2's lattice (a = 3.215, c = 7.867 Å), and is 8.3 Å thick, with its lowest 57% of atoms held and Si outermost. In rev-vdW-DF2 it had the lowest surface energy of 19 endings of 9 low-index faces that aren't polar, each in its smallest cell, at chemical potentials midway between those of the film's equilibria with its two neighbouring solids. In rev-vdW-DF2's tests of this slab with Cl, CO and an adatom, a finer k-mesh than the energies' moved an energy of adsorption by up to 0.02 eV (1.8%), a wider cell (where the site was the same) by 0.03 eV (2.3%), and more held layers by 0.09 eV (7.4%), where the percentages are of those energies' mean size. Its outer atoms shift off their symmetric places, in patterns that lie within 0.02 eV a cell of one another. The film is taken to be this form of the crystal, though it may grow in another, or be amorphous.", "method": "Plane-wave PAW DFT in our DFT code. rev-vdW-DF2 made the structures and vibrations, from starts that learned potentials proposed, and r²SCAN+rVV10, optB88-vdW and RPBE are single points on those structures. optB88-vdW is close kin to rev-vdW-DF2, so their agreement shows little. RPBE has no dispersion, so it binds large fragments too weakly, to the slab and to each other. A star marks what is adsorbed. Energies are electronic, with no zero-point energy unless they say so. PET-MAD ran with D3 dispersion. The slab is Mo24Si60, with its lowest 48 atoms held, in a cell of 1.24 nm² by 25 Å, with a dipole correction. Its k-mesh is 2×2 shifted for structures and 3×3 for energies, which are extrapolated from a Gaussian smearing of 0.2 eV. Each energy had a search for lower electronic states. rev-vdW-DF2's also tested for a magnet, and the other methods have spin only where it found one. In a bond or a structure the slab's atoms are marked (s) and the layer's (l), and z is from the slab's highest atom under the layer alone. Atoms count as bonded within 1.22 times the sum of their covalent radii plus 0.1 Å, and hollows of different stacking aren't told apart. Wavenumbers are with the slab held still, so by the reduced mass the stretch of a bond to one of its atoms is too low, by up to about half where that atom is much the lighter. The layer is held still too, so the stretch of a heavy atom's bond to one of its light atoms can be several times too low. The layer's copies are spectators, and whatever the equation names is added to them. Every structure has that same count, which stay whole on the slab but are arranged anew, and its energy is taken against the layer alone, as its own search arranged it, which needn't be the lowest way. What is added can squeeze the spectators into the rest of a small cell, which can cost more than on a wide face at this coverage. Only a metal atom that is added, bare or in a complex, may bond to spectators, and not if one of its ligands is their like. Any other bond to one counts as another species, and so as another step. Whether such a layer would form, or last at a process's temperature, isn't tested here.", "the_layer_alone_in_rev-vdW-DF2": {"copies_by_their_bonds": {"Cl to 1 Si": 7, "Cl to 1 Mo and 1 Si": 3}, "it_rebuilds_the_face": "It moves atoms of the slab by up to about 1.3 Å."}, "known_errors": ["Against 9 binding energies of H, O and small molecules on Ru, Rh and Ir, derived from measurements, the mean absolute error was 0.33 eV (29% of the mean size) in rev-vdW-DF2, 0.49 (43%) in r²SCAN+rVV10, 0.33 (29%) in optB88-vdW and 0.29 (25%) in RPBE. In rev-vdW-DF2, all of them were too strong. RPBE's error is mostly that of NH₃ and two alkanes, which it binds too weakly or not at all. In rev-vdW-DF2, 7 differences between them of over 0.2 eV (0.61 on average) were 25% off, and 100% had the right sign. So rev-vdW-DF2 missed our pass mark (0.2 eV and 25%, with differences under 50% off and 85% right in sign). Trends between faces are barely tested. No measured case had a halogen, a precursor or a large ligand, or was on Mo or a compound.", "That check is of clean faces. Among spectators only two values were checked, water's binding among O on Ru and CO's barrier to burning among O on Rh (with 0.44 of a layer, against the measured 0.5), and the mean absolute error was 0.18 eV (20% of the mean size) in rev-vdW-DF2, 0.33 (37%) in r²SCAN+rVV10, 0.18 (21%) in optB88-vdW and 0.27 (30%) in RPBE. These are too few for a pass.", "A lower arrangement may exist. A fragment that is no step's reactant has seldom had such a start.", "Of 161 random states and tops on covered faces, a search twice as long from another seed found one lower by over 0.1 eV for 29 (18%), by 1.12 eV at most, and only a higher one for 25. It found one for 1 of the 2 that had none.", "In 14 random cases with no spin in the narrower cells, VASP's r²SCAN+rVV10 gave the saddles' heights over their two ends within 0.008 eV of this program's on average (1.0% of their mean size), and 0.04 eV at worst."], "search": "The learned potential PET-MAD relaxed 124 starts, and then 64 changes to the lowest. Some were set aside, as it bonded to a spectator (15 starts); a spectator rose out of contact with the slab (13 starts); one of the slab's atoms left its site (9 starts); it broke up (4 starts). Another learned potential relaxed the lowest again. DFT relaxed 5 of the proposed structures.", "reaction": "SiH4(g) + HCl(g) → SiH2Cl* + 1.5 H2(g)", "its_energy_eV": {"covered": {"r²SCAN+rVV10": -0.5, "optB88-vdW": -0.5, "RPBE": 0.66, "signs": "differ, but only by RPBE's"}, "clean": {"rev-vdW-DF2": -1.66, "r²SCAN+rVV10": -1.76, "optB88-vdW": -1.73, "RPBE": -1.16}}, "rise_from_the_clean_face_eV": {"r²SCAN+rVV10": 1.26, "optB88-vdW": 1.23, "RPBE": 1.83, "signs": "agree"}, "in_rev-vdW-DF2": {"bonded": "Si to 1 Si", "bonded_on_the_clean_face": "Si to 1 Si", "bonds_to_the_slab_Å": {"Si1–Si(s)": [2.39]}, "own_bonds_Å": {"Si1–H2": 1.49, "Si1–H3": 1.49, "Si1–Cl4": 2.08}, "bader_charge_e": 0.08, "bader_charges_e": {"Si1": 2.07, "H2": -0.62, "H3": -0.63, "Cl4": -0.74}, "work_function_eV": {"the_layer_alone": 5.7, "with_it": 5.56}, "wavenumbers_cm-1": "43 66 101 132 272 468 510 646 763 901 2163 2186", "to_the_nearest_spectators_Å": ["H3–Cl(l) 2.76", "H2–Cl(l) 3.28", "Si1–Cl(l) 3.39"], "structure_Å": "Si1 0.00 0.00 1.78; H2 1.06 0.86 2.37; H3 0.27 -1.43 2.11; Cl4 -1.84 0.45 2.63; Si(s) -0.09 0.30 -0.59; Cl(l) 0.48 -3.49 0.29; Cl(l) 3.10 3.26 1.45; Cl(l) -0.23 3.34 1.25"}, "doubts": ["Some of these results are doubtful; see the notes after them."], "notes_on_the_results": {"doubts": ["SiH2Cl*, with the layer, moves an atom of the slab by about 1.36 Å, so it doesn't simply lie on the face as that was cut.", "In rev-vdW-DF2 1 of 5 starts of SiH2Cl* on the clean face didn't stay as they were. The lowest of those became SiHCl* + H*, 0.42 eV below the given state, which may be short-lived."]}, "run_times": ["a search for a fragment's layers with the learned potential PET-MAD (102 atoms): 1,778 s on 16 vCPUs (AMD EPYC).", "anneals by molecular dynamics, and relaxations with a learned potential, and not DFT (94 atoms): 93 s on one shared H100.", "relaxations with a learned potential, and not DFT, 2 runs (94 to 98 atoms): 1 s each on one shared H100.", "rev-vdW-DF2 relaxation of a slab in our DFT code, 10 runs (94 to 98 atoms): 45 to 170 s each on 16 vCPUs (AMD EPYC, Intel Xeon).", "rev-vdW-DF2 single point on a slab in our DFT code, with a search for lower electronic states, 3 runs (94 to 98 atoms): 82 to 606 s each on 16 vCPUs (AMD EPYC, Intel Xeon).", "a search for a fragment's poses with the learned potential PET-MAD (88 atoms): 205 s on 16 vCPUs (AMD EPYC).", "a search for a fragment's poses among spectators with the learned potential PET-MAD (98 atoms): 683 s on 16 vCPUs (Intel Xeon).", "r²SCAN+rVV10 single point on a slab in our DFT code, with a search for lower electronic states, 2 runs (94 to 98 atoms): 91 to 119 s each on 16 vCPUs (AMD EPYC).", "optB88-vdW single point on a slab in our DFT code, with a search for lower electronic states, 2 runs (94 to 98 atoms): 32 to 52 s each on 16 vCPUs (AMD EPYC, Intel Xeon).", "RPBE single point on a slab in our DFT code, with a search for lower electronic states, 2 runs (94 to 98 atoms): 29 to 48 s each on 16 vCPUs (AMD EPYC, Intel Xeon).", "rev-vdW-DF2 force constants of an adsorbate by finite differences in our DFT code (98 atoms): 319 s on 16 vCPUs (AMD EPYC)."]}